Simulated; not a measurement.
{"formula": "TaTc", "space_group": "Pm-3m", "property": "Seebeck coefficient against doping and temperature", "of": {"carriers": "holes"}, "method": {"name": "Boltzmann equation at a constant relaxation time, on r²SCAN's bands with spin–orbit coupling", "program": "The DFT code and BoltzTraP2 26.3.1", "known_error": "In our tests on six undoped semimetals at 300 K, it had the wrong sign in four, and missed the measured coefficients by 9 to 177 μV/K. In later tests with the DFT code on ScAs and WSi₂, whose bands overlap by over 1 eV, it had the right signs, and missed their small coefficients by up to 7 μV/K. Our only test on a doped crystal whose bands overlap by over 0.1 eV in r²SCAN was Cu₃SbSe₄, which is really a semiconductor, and there it missed measured coefficients by up to 340 μV/K."}, "notes": ["Each mass is that of one parabolic band with as many holes and the same conductivity or Seebeck coefficient. Those are of the holes alone, and count the undoped crystal's own among them.", "While one sign of carrier conducts, the coefficient depends on how the relaxation time changes with energy, and not on its length. The second set of values has scattering in proportion to the density of states, which in doped crystals missed measurements by more, nearly always falling short, and sometimes had the wrong sign. Among undoped semimetals it had the measured sign in CoSi, NbP, NbAs, TaAs and ScAs, but on r²SCAN's bands not in Fe₂VAl.", "Doping only moves the Fermi level in the static crystal's bands, which is crude at 10²¹ per cm³. Phonon drag and polarons are left out, and whether the crystal can be so doped or so heated isn't calculated."], "caution": "Some of these results are doubtful; see the notes after them.", "structure": {"cell": {"a": 3.171}, "sites": [["Ta", "1a", 0, 0, 0], ["Tc", "1b", 0.5, 0.5, 0.5]], "relaxed_in": "r²SCAN", "starting_structure": "a measured one from the Crystallography Open Database"}, "values": {"net_doping_per_cm3": [1e+18, 1e+19, 1e+20, 1e+21], "seebeck_coefficient_microvolt_per_K": {"300 K": [3, 3, 3, 3], "600 K": [6, 6, 6, 6], "900 K": [9, 9, 9, 10]}, "seebeck_coefficient_with_scattering_by_density_of_states_microvolt_per_K": {"300 K": [1, 1, 1, 0], "600 K": [2, 2, 1, 0], "900 K": [2, 2, 2, -1]}, "conductivity_over_relaxation_time_1e18_per_ohm_m_s": {"300 K": [560, 560, 560, 580], "600 K": [560, 560, 560, 580], "900 K": [560, 560, 570, 580]}, "undoped_seebeck_coefficient_microvolt_per_K": {"300 K": 3, "600 K": 6, "900 K": 9}, "undoped_seebeck_coefficient_with_scattering_by_density_of_states_microvolt_per_K": {"300 K": 1, "600 K": 2, "900 K": 2}, "undoped_conductivity_over_relaxation_time_1e18_per_ohm_m_s": {"300 K": 560, "600 K": 560, "900 K": 560}, "undoped_carriers_of_each_sign_per_cm3": {"300 K": 3.8e+21, "600 K": 3.8e+21, "900 K": 3.8e+21}, "fermi_level_below_the_valence_band_top_eV": {"300 K": [1.45, 1.45, 1.46, 1.53], "600 K": [1.45, 1.45, 1.46, 1.52], "900 K": [1.45, 1.45, 1.46, 1.52]}, "conductivity_mass_in_electron_masses": {"300 K": [0.32, 0.32, 0.32, 0.33], "600 K": [0.32, 0.32, 0.32, 0.33], "900 K": [0.32, 0.32, 0.33, 0.34]}, "seebeck_mass_in_electron_masses": {"300 K": [0.77, 0.77, 0.77, 0.8], "600 K": [0.79, 0.79, 0.79, 0.81], "900 K": [0.8, 0.8, 0.8, 0.83]}, "highest_power_factor_over_relaxation_time_1e10_W_per_m_K2_s": {"300 K": 0.65, "600 K": 2.4, "900 K": 5.3}, "doping_at_that_power_factor_per_cm3": {"300 K": 1e+21, "600 K": 1e+21, "900 K": 1e+21}, "seebeck_coefficient_at_that_power_factor_microvolt_per_K": {"300 K": 3, "600 K": 6, "900 K": 10}, "overlap_of_these_bands_eV": 2.15}, "ground_state": {"method": "r²SCAN", "program": "dft", "energy_above_hull_meV_per_atom": 0, "magnetic_order": "none"}, "notes_on_the_results": {"notes": ["The undoped crystal's own electrons and holes change the coefficient by 10 μV/K or more up to 10²¹ per cm³ at 300 K, up to 10²¹ at 600 K and up to 10²¹ at 900 K, and the second set's often at heavier doping and lower temperature too. Those values hang on the overlap, and on giving electrons and holes the same relaxation time. HSE06 gives these bands no gap.", "The bands have an overlap of 2.15 eV, against an overlap of 1.92 eV without spin–orbit coupling. A narrow gap or an overlap can change much with the method, and these results with it.", "Within 0.3 eV of their top, the valence bands have maxima at M (3 valleys). Valleys with a barrier of under 15 meV between them count as one.", "BoltzTraP2 interpolated the bands from 805 k-points that symmetry leaves distinct, and misses further points in and around the overlap by about 1 meV.", "If the real crystal has a gap, even HSE06 may leave it too narrow or closed, since the structure was relaxed without one, which can move the bonds that set it.", "The undoped values hang on the overlap, and the coefficient above all on the assumption that electrons and holes have the same relaxation time.", "The highest power factor is sought among the dopings of 10¹⁷ to 10²¹ per cm³ that give the coefficient the carriers' own sign, and leave the Fermi level within 0.5 eV of the overlap. At 300, 600 and 900 K it is still rising at one of those limits. At 300, 600 and 900 K its coefficient is under 100 μV/K in size, so the carriers' own conduction of heat would leave a poor thermoelectric."]}, "run_times": {"this_property": ["r²SCAN+SOC single point with band energies, 4 runs (2 atoms, 1,458 k-points): from 8 s (bands at 60 k-points) to 12 s (bands at 273 k-points) on 4 vCPUs (AMD EPYC), summing to 41 s.", "BoltzTraP2, band interpolation and Boltzmann transport (2 atoms, 7 bands, 805 irreducible k-points): 87 s on 4 vCPUs (AMD EPYC).", "BoltzTraP2, band interpolation and search for valleys (2 atoms, 7 bands, 805 irreducible k-points): 74 s on 4 vCPUs (AMD EPYC).", "Together these used 13 vCPU-minutes."]}}